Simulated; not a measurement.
{"reaction": "[Cu(NMe2)]2 → 2 Cu(NMe2)", "what": "Splitting the dimer of (dimethylamido)copper, in the gas", "ligands": {"NMe2": "dimethylamido"}, "about": "Each species is calculated as one uncharged molecule in vacuum, in its lowest form found, whatever its form in a real solid, liquid or vapour. Molecules are chosen to fill series, and some have never been made.", "series": ["Splitting the dimer of M(NMe2), in the gas", "Splitting the dimer of CuZ, in the gas"], "method": {"program": "The DFT code, in Gaussian basis sets, with all electrons and scalar relativity (X2C).", "structures": "Shapes, conformers and spins were searched with the learned potential OrbMol-v2. The lowest few of each spin were then relaxed in PBE0-D3(BJ), which also gave the harmonic vibrations. That used x2c-TZVPPall on C and H, and the energies' basis on other atoms.", "energies": "Single points on those structures, each with a search for lower electronic states, in x2c-TZVPPall (quadruple zeta from K on) with added diffuse functions, and with no counterpoise correction. Open shells are unrestricted, and so is a singlet where that lowers it. Each species has the spin that is lowest in ωB97M-V, which is the main method. ωB97M(2) is a double hybrid. Its second-order term can fail badly for a partly filled d shell, above all in the first row.", "CCSD(T)": "On restricted Hartree–Fock orbitals, in x2c-TZVPPall, plus MP2's change on going to x2c-QZVPPall with added diffuse functions. Hf to Hg instead have cc-pwCVTZ-PP and cc-pwCVQZ-PP, with core potentials. The valence is correlated, with any shells just under it, and the rest is frozen. It isn't extrapolated to a complete basis.", "thermal_terms": "An ideal gas at 1 bar, of rigid rotors with PBE0-D3(BJ)'s unscaled harmonic vibrations. The entropy of modes under about 100 cm⁻¹ is damped by Grimme's formula. Only one conformer counts, so entropies and free energies of floppy molecules are rough. All the methods share these terms, and the spin–orbit shift.", "charges_and_bond_orders": "Intrinsic charges and spin populations come from the DFT code's own form of intrinsic atomic orbitals, and bond orders are Wiberg–Mayer indices in similar orbitals.", "spin_orbit_coupling": "Only degenerate radicals' first-order lowering is counted, from their PBE0 orbitals, or for a free atom from the DFT code's built-in PBE atom."}, "check_against_measurements": "This reaction counts as unchecked, as the check had too few cases like it. On 20 measured enthalpies of splitting dimers (halides of Li, Na, K, Al, Ga, In, Sn and Fe, and Al2Me6), ωB97M-V is off by a mean of 5 kJ/mol (3.1%), and passes the marks that were set beforehand.", "check_of_the_search": "Of 139 random reactions that were searched again, with 2.5 times the effort and other random starts, 0 of 263 species and 2 of 32 saddles came out over 4 kJ/mol lower. The largest fall in a barrier was 41 kJ/mol (13%). The reaction enthalpies moved by a mean of 0.1 kJ/mol (0.04%). That leaves out 1 whose repeat hadn't ended.", "products_less_reactants": {"enthalpy_at_298_K_kJ_per_mol": {"ωB97M-V": 246.4, "PBE0-D3(BJ)": 238.9, "r²SCAN-D4": 244.1, "ωB97M(2)": 271.0, "CCSD(T)": 268.7}, "agreement": "The 5 values agree on its sign. They span 32 kJ/mol, or 13% of ωB97M-V's.", "its_parts_kJ_per_mol": {"ωB97M-V electronic energy": 254.0, "spin–orbit shift": 0.0, "PBE0-D3(BJ) zero-point energy": -7.6, "heating to 298 K": 0.0}, "PBE0-D3(BJ)_entropy_at_298_K_J_per_mol_K": 197, "ωB97M-V_Gibbs_energy_at_1_bar_kJ_per_mol": {"298 K": 188, "500 K": 147, "700 K": 107}, "D3(BJ)_dispersion's_part_of_PBE0's_value_kJ_per_mol": 17.6}, "ceilings_on_the_rate": {"method": "A rough ceiling, as no path was searched: the equilibrium constant, times the rate at which the two products would rejoin if every collision of hard spheres 5 Å across did so, and at most kT/h. A barrier to rejoining, a change of spin or the need to line up makes the real rate lower, perhaps by powers of ten. It's the forward rate alone, in the high-pressure limit, so a small molecule at a reactor's pressure can be far slower, and a surface far faster. The rates aren't checked against measurements, and an error of 10 kJ/mol changes one 8-fold at 300 °C. The methods share their entropies, whose error can be tenfold too, and isn't in the spread.", "200 °C": {"log10_of_the_rate_per_s": {"ωB97M-V": -7.4, "PBE0-D3(BJ)": -6.6, "r²SCAN-D4": -7.1, "ωB97M(2)": -10.1, "CCSD(T)": -9.9}, "spread_across_methods_in_powers_of_ten": 3.6, "in_ωB97M-V": {"set_by": "the products' parting", "ΔH_kJ_per_mol": 244, "log10_of_the_prefactor_of_exp(−ΔH/RT)_per_s": 19.5}}, "300 °C": {"log10_of_the_rate_per_s": {"ωB97M-V": -2.7, "PBE0-D3(BJ)": -2.0, "r²SCAN-D4": -2.5, "ωB97M(2)": -4.9, "CCSD(T)": -4.7}, "spread_across_methods_in_powers_of_ten": 2.9, "in_ωB97M-V": {"set_by": "the products' parting", "ΔH_kJ_per_mol": 242, "log10_of_the_prefactor_of_exp(−ΔH/RT)_per_s": 19.4}}, "400 °C": {"log10_of_the_rate_per_s": {"ωB97M-V": 0.6, "PBE0-D3(BJ)": 1.2, "r²SCAN-D4": 0.8, "ωB97M(2)": -1.3, "CCSD(T)": -1.1}, "spread_across_methods_in_powers_of_ten": 2.5, "in_ωB97M-V": {"set_by": "the products' parting", "ΔH_kJ_per_mol": 241, "log10_of_the_prefactor_of_exp(−ΔH/RT)_per_s": 19.3}}}, "species": [{"species": "[Cu(NMe2)]2", "name": "(dimethylamido)copper dimer", "formula": "C4H12Cu2N2", "spin": "singlet", "spins_tried": ["singlet", "quintet"], "starts_relaxed": {"by the learned potential": 54, "by DFT, until clearly higher": 3}, "in_PBE0-D3(BJ)": {"bonds_to_the_centre": [{"ligand": "NMe2", "count": 2, "binds": "bridging", "distances_Å": {"Cu–N": [1.99, 1.991]}, "sum_of_those_bonds'_orders": 0.77, "ligand's_intrinsic_charge_e": -0.54}], "angles_degrees": {"N–Cu–N": [111]}, "distance_between_the_centres_Å": 2.268, "bond_order_between_the_centres": 0.05, "centre's_charge_e": {"intrinsic": 0.54, "Bader": 0.48}, "dipole_moment_D": 0.0, "highest_filled_level_eV": -5.08, "orbital_gap_eV": 3.75, "zero_point_energy_kJ_per_mol": 431.4, "entropy_at_298_K_J_per_mol_K": 432, "strongest_harmonic_infrared_bands_[cm⁻¹,km/mol]": [[965, 134], [1205, 70], [2961, 554], [2996, 142], [3097, 107]], "atoms_Å": "Cu 0.000 0.000 0.000; C 1.120 -2.049 -1.828; N 0.407 -1.860 -0.579; C -0.632 -2.865 -0.462; H 1.909 -1.304 -1.942; H 1.586 -3.044 -1.881; H 0.447 -1.963 -2.695; H -1.352 -2.801 -1.292; H -1.186 -2.745 0.471; H -0.215 -3.883 -0.477; Cu 1.456 -1.388 1.047; C 0.340 0.671 2.873; N 1.050 0.473 1.623; C 2.089 1.477 1.498; H -0.450 -0.074 2.993; H -0.126 1.666 2.919; H 1.014 0.590 3.739; H 2.811 1.419 2.326; H 2.641 1.351 0.564; H 1.672 2.495 1.507"}}, {"species": "Cu(NMe2)", "name": "(dimethylamido)copper", "formula": "C2H6CuN", "spin": "singlet", "spins_tried": ["singlet", "triplet"], "starts_relaxed": {"by the learned potential": 22, "by DFT, until clearly higher": 2}, "in_PBE0-D3(BJ)": {"bonds_to_the_centre": [{"ligand": "NMe2", "count": 1, "distances_Å": {"Cu–N": 1.811}, "bond_order": 0.78, "relaxed_force_constant_N_per_m": 249, "ligand's_intrinsic_charge_e": -0.46}], "centre's_charge_e": {"intrinsic": 0.46, "Bader": 0.41}, "dipole_moment_D": 2.34, "highest_filled_level_eV": -5.2, "orbital_gap_eV": 2.99, "zero_point_energy_kJ_per_mol": 211.9, "entropy_at_298_K_J_per_mol_K": 315, "strongest_harmonic_infrared_bands_[cm⁻¹,km/mol]": [[975, 42], [1210, 52], [2937, 283], [2973, 122], [3099, 50]], "atoms_Å": "Cu 0.000 0.000 0.000; C 1.057 2.558 -0.133; N 0.116 1.648 -0.741; C 0.225 1.696 -2.179; H 0.839 3.583 -0.472; H 0.965 2.548 0.955; H 2.112 2.362 -0.387; H -0.501 1.030 -2.650; H 1.224 1.441 -2.571; H 0.004 2.719 -2.524"}}], "notes_on_the_results": {"remarks": ["The dimer is bridged by 2 NMe2."]}, "run_times": ["search over shapes, conformers and spins, with the learned potential OrbMol-v2, 2 runs (10 to 20 atoms): 26 to 173 s each on 4 vCPUs (AMD EPYC).", "PBE0-D3(BJ) relaxations and vibrations, in the DFT code (20 atoms): 491 s on 16 vCPUs (AMD EPYC).", "single points in four functionals, with PBE0's charges and bond orders, in the DFT code (20 atoms): 272 s on 8 vCPUs (AMD EPYC).", "PBE0-D3(BJ) relaxations and vibrations, in the DFT code (10 atoms): 175 s on 4 vCPUs (AMD EPYC).", "single points in four functionals, with PBE0's charges and bond orders, in the DFT code (10 atoms): 225 s on 4 vCPUs (AMD EPYC).", "CCSD(T) in a triple-zeta basis, and MP2 in a quadruple-zeta one, in the DFT code (20 atoms): 30 s on one H200.", "CCSD(T) in a triple-zeta basis, and MP2 in a quadruple-zeta one, in the DFT code (10 atoms): 77 s on 8 vCPUs (AMD EPYC)."]}